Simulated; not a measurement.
{"property": "adsorption energy", "adsorbate": "SiH3Cl", "adsorbate_name": "chlorosilane", "adsorbate_formula": "H3ClSi", "surface": "bare Ru(0001)", "series": ["Adsorption of the chlorosilanes on bare Ru(0001), changing the number of Cl", "Adsorption of SiH3Cl on the close-packed faces of bare metals, changing the metal", "Adsorption of SiH3Cl on the metals, nitrides and oxides that meet in selective deposition, changing the surface", "Adsorption of SiH3Cl on Ru(0001), changing how the surface is ended"], "definition": "The energy of the slab with one adsorbate, less those of the relaxed clean slab and the free adsorbate, so that a negative one means binding. It has no zero-point, thermal or spin–orbit term.", "method": "Plane-wave PAW DFT in our DFT code, with a dipole correction and Gaussian smearing of 0.2 eV, extrapolated to none. r²SCAN+rVV10 relaxed the slabs at a cutoff of 570 eV with a shifted 2×2 mesh, and their energies are single points with a shifted 3×3 mesh. rev-vdW-DF2, vdW-DF2 and RPBE each relaxed the lowest structure and its references again, with no search of its own (so a looser form may be lower in it) and with the slab scaled to its own lattice, at 510 eV (570 for vdW-DF2). VASP 6.6.1 repeated the main single points at 600 eV, from two starts of the spins and with a free moment. Its slabs had real-space projectors, and each of their starts began with a rough run in RPBE. The free adsorbate is in a box, at Γ with 0.01 eV of smearing. Our DFT code's cutoffs are the middle of a smooth edge, and its single points have its search for lower electronic states. The slab's runs have no spin.", "slab": "The slab was cut from the bulk crystal, with 4 atomic layers. The lowest 2 are held at the bulk's places. Its cell has 64 Ru, and one adsorbate on one side, which is 0.99 per nm².", "search": "The learned potential PET-MAD with D3 and another learned potential proposed poses from 208 starts and 48 further moves. DFT took a few steps in 20 trials, and went on to relax 5. The search was for the whole molecule, and didn't look for its reactions, whose products may lie much lower. Starts were put in contact, so a barrier may lie between the gas and a structure here.", "known_errors": "Against 21 measured energies of atoms, CH₃, CO and NO on late transition metals, most at a higher coverage than ours, r²SCAN+rVV10 failed our check. It missed them by 0.55 eV on average (23% of their mean), always binding too strongly, and changes between like cases by 0.14 eV (38%). The other methods' errors in the energies were 20% in rev-vdW-DF2, 8% in vdW-DF2 and 8% in RPBE. For CO and NO alone r²SCAN+rVV10's error was 51%, and it put CO on another site on 4 of 5 metals where it is measured on top. None of those adsorbates had Cl or Si. Against the RPA on its own structures, on Cu, Ru, Mo and TiN, r²SCAN+rVV10 bound molecules more strongly by 0.42 eV on average (44%, in 38 cases), and atoms and radicals by 0.45 eV (12%, in 17). rev-vdW-DF2 did so by 21% and 13%. In 70 random cases, two searches that were at least as thorough as this one differed by over 0.05 eV in five (by up to 1.2 eV, or about 50%), and in a sixth only one of them found a minimum with the molecule whole. So a lower structure is missed in a few per cent or more. In 25 cases, 1.3 to 2 times the area moved the energy by 0.02 eV on average (1%), and 0.19 at most. On ten metallic faces two more held layers moved CO's and O's energies by 0.06 eV on average (2%), and by 0.13 at most.", "outcome": "No start stayed whole when DFT relaxed it, even one that began with no bond to the surface, so there is no value for the whole adsorbate. The rest is for the lowest product of those starts or of the same at other sites, which needn't be the lowest that there is.", "energy_of_that_product_eV": {"r²SCAN+rVV10": -3.97, "rev-vdW-DF2": -3.76, "vdW-DF2": -2.0, "RPBE": -2.78, "r²SCAN+rVV10 in VASP": -3.95}, "agreement": "The 4 functionals agree on the sign. They span 1.97 eV, or 50% of r²SCAN+rVV10's value.", "in_r²SCAN+rVV10": {"geometry": {"about": "A bond here is a distance within 0.4 Å of the sum of two covalent radii, or 0.3 Å with H.", "binding": "It is split into ClSi (bonded to the surface's Ru) and 3 × H (bonded to the surface's Ru). Within the adsorbate 3 Si–H bonds opened.", "bonds_to_the_surface": {"adsorbate Si (which had bonds to 1 Cl and 3 H) to surface Ru": {"ang": [2.33, 2.33, 2.34], "bond_index_ICOBI": [0.48, 0.6, 0.6]}, "adsorbate H (which had bonds to 1 Si) to surface Ru": {"ang": [1.65, 1.79, 1.8, 1.94, 1.95, 1.95, 1.95], "bond_index_ICOBI": [0.44, 0.29, 0.29, 0.2, 0.2, 0.2, 0.19]}}, "height_of_its_lowest_Si_over_the_outermost_Ru_ang": 1.74, "its_most_changed_bonds_free_and_adsorbed_ang": {"Si–Cl": [[2.053, 2.039]]}, "largest_move_in_the_slab_but_for_H_ang": {"Ru": 0.13}, "shortest_distance_to_its_periodic_images_ang": 5.44}, "rVV10's_term_within_the_whole_eV": -0.38, "bader_charges_e": {"net_on_the_adsorbate's_atoms": -0.07, "at_its_closest_bonds_before_and_after": {"adsorbate Si (which had bonds to 1 Cl and 3 H)": [2.85, 1.46], "adsorbate H (which had bonds to 1 Si)": [-0.69, -0.23], "surface Ru": [-0.06, -0.2]}}, "dipole_of_the_free_adsorbate_debye": 1.23, "work_function_clean_and_covered_eV": [5.15, 5.15], "d_band_centre_of_the_clean_site_from_the_fermi_level_eV": {"Ru": -1.59}, "other_relaxed_structures": [{"binding": "It is split into ClHSi (bonded to the surface's Ru) and 2 × H (bonded to the surface's Ru). Within the adsorbate 2 Si–H bonds opened.", "energy_from_the_same_zero_eV": -3.32}], "structure": {"about": "In Å, from the slab's nearest atom, with z along the outward normal.", "cell_ang": [[10.788, 0.0, 0.0], [-5.394, 9.343, 0.0], [0.0, 0.0, 23.0]], "adsorbate": ["Si -0.01 -1.62 1.67", "H -2.68 -3.19 1.05", "H 0.00 0.34 1.62", "H 2.66 -3.18 1.05", "Cl -0.01 -1.64 3.71"], "nearest_atoms_of_the_slab": ["Ru 0.00 0.00 0.00", "Ru 1.40 -2.46 0.00", "Ru -1.41 -2.46 0.00", "Ru -4.07 -2.42 -0.07", "Ru 4.07 -2.43 -0.07", "Ru 2.70 -4.78 -0.08", "Ru -2.71 -4.78 -0.07", "Ru 1.36 2.27 -0.09", "Ru -1.37 2.26 -0.09", "Ru -2.73 -0.07 -0.09", "Ru 2.72 -0.07 -0.09", "Ru -0.01 -4.80 -0.09", "Ru -5.40 -4.77 -0.09", "Ru 2.69 -1.65 -2.13", "Ru -2.69 -1.65 -2.13", "Ru 1.34 -3.99 -2.14", "Ru -1.35 -3.99 -2.14", "Ru -4.04 -3.99 -2.14", "Ru 4.04 -3.98 -2.14", "Ru 0.00 -1.66 -2.16"]}}, "as_the_other_functionals_relaxed_it": {"rev-vdW-DF2": {"lattice_longer_by_percent": 0.5, "bond_from_its_Si_to_Ru_ang": 2.35}, "vdW-DF2": {"lattice_longer_by_percent": 3.6, "bond_from_its_Si_to_Ru_ang": 2.39}, "RPBE": {"lattice_longer_by_percent": 1.4, "bond_from_its_Si_to_Ru_ang": 2.36}}, "orbital_levels_from_the_vacuum_eV": {"about": "An empty level within 1.2 eV of the vacuum is left out.", "r²SCAN+rVV10": {"free_adsorbate": {"highest_filled": -8.0}}}, "runs_below": "They are those on the slab with its adsorbate, and any that ran out of memory. The references' had like inputs, and are left out with their warnings. The first steps were stopped after six on purpose, which our DFT code can call a failure.", "run_times": ["relaxations with a learned potential, and not DFT (69 atoms): 30 s on one shared H100.", "search for poses with the learned potential PET-MAD-S 1.6.0 and D3 (69 atoms): 709 s on 16 vCPUs (Intel Xeon).", "r²SCAN+rVV10 first steps from several poses in our DFT code, 5 runs (69 atoms): 314 to 682 s each on 8 vCPUs (AMD EPYC).", "r²SCAN+rVV10 relaxation in our DFT code, 5 runs (69 atoms): 179 to 462 s each on 8 vCPUs (AMD EPYC).", "r²SCAN+rVV10 single point in our DFT code, 2 runs (69 atoms): 250 to 463 s each on 8 vCPUs (AMD EPYC).", "rev-vdW-DF2 relaxation in our DFT code (69 atoms): 458 s on 8 vCPUs (Intel Xeon).", "rev-vdW-DF2 single point in our DFT code (69 atoms): 118 s on 8 vCPUs (AMD EPYC).", "vdW-DF2 relaxation in our DFT code (69 atoms): 341 s on 8 vCPUs (AMD EPYC).", "vdW-DF2 single point in our DFT code (69 atoms): 90 s on 8 vCPUs (AMD EPYC).", "RPBE relaxation in our DFT code (69 atoms): 125 s on 8 vCPUs (Intel Xeon).", "RPBE single point in our DFT code (69 atoms): 67 s on 8 vCPUs (AMD EPYC)."]}